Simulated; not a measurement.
{"formula": "YCoNiP2", "space_group": "I-4m2", "property": "altermagnetism and spin splitting", "method": {"name": "r²SCAN", "program": "dft", "known_error": "Its classing of a given order agreed with a second analysis for all 137 antiferromagnets in our tests, so it is as sure as the calculated order and structure."}, "notes": ["The remaining notes are on the crystal's structure and ground state.", "r²SCAN puts the magnetic metals Cr, Fe and Co too low in energy beside many of their compounds, so one that has been made can seem unstable, most of all where that element is among its competing phases.", "r²SCAN can give a metal moments that are too large, or that the real one lacks, and can choose the wrong order."], "structure": {"cell": {"a": 3.824, "c": 9.478}, "sites": [["Y", "2a", 0, 0, 0], ["Co", "2c", 0, 0.5, 0.25], ["Ni", "2d", 0, 0.5, 0.75], ["P", "4e", 0, 0, 0.3766]], "relaxed_in": "r²SCAN", "starting_structure": "a calculated one from the Open Quantum Materials Database"}, "values": {"is_altermagnet": false, "largest_spin_moment_within_a_sphere_μB": 1.09}, "ground_state": {"method": "r²SCAN", "program": "dft", "energy_above_hull_meV_per_atom": 27, "magnetic_order": "antiferromagnetic"}, "notes_on_the_results": {"notes": ["In the calculated order, spins are parallel out to 5.41 Å, and opposed in all of the Co–Co pairs at 5.46 Å and in none at 7.65 Å. The real crystal's pattern can be another.", "It isn't an altermagnet, since a translation takes one spin's atoms to the other's, which makes the two spins' bands the same at every k-point. None of the orders that were searched is one."]}}